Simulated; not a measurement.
{"formula": "FeGa2(PO4)3", "space_group": "C2", "property": "magnetic ground state among collinear orders", "method": {"name": "r²SCAN+U (U = 2.5 eV on Fe)", "program": "dft", "known_error": "On oxides and halides with a U in our tests, it told rightly whether a magnet has a net moment or is an antiferromagnet in 158 of 184, missed measured ordered moments by 0.3 μB on average, and gave an order to 10 of 11 that really have none. Its competing phases and elements may have used any of our builds. Put on one zero, their energies agreed within 0.13 meV per atom in nine of ten, but about one magnetic run in fifty ended in another state."}, "notes": ["The moments are spins alone, and a site's is that within a sphere whose radius is about 0.4 of its atom's shortest bond.", "A label such as O2 counts that element's sites, in the structure's order.", "In our tests on oxides, the gap in r²SCAN with a U missed measured ones by 0.5 eV on average, and was about as often too wide as too narrow."], "caution": "Some of these results are doubtful; see the notes after them.", "structure": {"cell": {"a": 8.647, "b": 4.902, "c": 11.158, "beta": 90.45}, "sites": [["Fe", "2a", 0, -0.0052, 0], ["Ga", "4c", 0.2304, 0.3174, 0.6643], ["P", "2b", 0, 0.0014, 0.5], ["P", "4c", 0.2273, 0.3177, 0.1705], ["O", "4c", 0.0491, 0.1829, 0.6058], ["O", "4c", 0.0701, 0.2051, 0.13], ["O", "4c", 0.1328, 0.816, 0.4596], ["O", "4c", 0.1599, 0.7906, 0.9345], ["O", "4c", 0.2081, 0.6635, 0.7203], ["O", "4c", 0.2055, 0.6178, 0.2061]], "relaxed_in": "r²SCAN+U (U = 2.5 eV on Fe)", "starting_structure": "a calculated one from the Materials Project"}, "values": {"magnetic_order": "antiferromagnetic", "kind_of_order_is_decided_in_this_method": true, "net_moment_μB_per_formula_unit": 0.0, "site_moments_μB": {"Fe": [3.86, -3.86], "O2": [0.1, -0.1], "O4": [0.11, -0.11]}, "list_of_orders": [{"order": "the ground state's order (spins opposed in none of the Fe–Fe pairs at 4.90 Å, all at 4.97 Å and all at 11.16 Å)", "energy_meV_per_magnetic_atom": -4.0}, {"order": "spins opposed in none of the Fe–Fe pairs at 4.90 Å, all at 4.97 Å and none at 11.16 Å", "energy_meV_per_magnetic_atom": -3.9}, {"order": "spins opposed in all of the Fe–Fe pairs at 4.90 Å, half at 4.97 Å and none at 11.16 Å", "energy_meV_per_magnetic_atom": -2.0}, {"order": "spins opposed in all of the Fe–Fe pairs at 4.90 Å, half at 4.97 Å and all at 11.16 Å", "energy_meV_per_magnetic_atom": -2.0}, {"order": "parallel spins", "energy_meV_per_magnetic_atom": 0}]}, "ground_state": {"method": "r²SCAN+U", "program": "dft", "energy_above_hull_meV_per_atom": 6}, "notes_on_the_results": {"notes": ["By their coarse meshes of k-points, the list's energies can be several meV off.", "Spins are parallel out to 4.90 Å, and opposed in all of the Fe–Fe pairs at 4.97 Å.", "This is the lowest state found from seven collinear starts. The list's distances and energies, per Fe, are from rougher runs with fewer k-points, on the structure relaxed from parallel spins. With the full k-points, and relaxed only where that promised a gain, this state lies 3.9 meV per Fe below parallel spins. Relaxing this order promised next to no gain, so its structure is the one to which the parallel start relaxed. The list leaves out further states, from 0.0 up."]}}